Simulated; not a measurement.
{"fragment": "CH3CH(CH2)NH2", "formula": "C3H8N", "face": "NiAl(100)", "about": "Part of a network of reactions for the thermal atomic layer deposition of NiAl on itself. The slab was cut from the crystal at rev-vdW-DF2's lattice (a = 2.881 Å), and is 8.6 Å thick, with its lowest 57% of atoms held and Al outermost. In rev-vdW-DF2 its surface energy is 26% above that of the lowest face that was tried, (110), at chemical potentials midway between those of the film's equilibria with its two neighbouring solids. In rev-vdW-DF2's tests of this slab with Cl, CO and an adatom, a finer k-mesh than the energies' moved an energy of adsorption by up to 0.02 eV (1.4%), a wider cell (where the site was the same) by 0.007 eV (0.4%), and more held layers by 0.03 eV (1.9%), where the percentages are of those energies' mean size.", "method": "Plane-wave PAW DFT. rev-vdW-DF2 made the structures and vibrations, from starts that learned potentials proposed, and r²SCAN+rVV10, optB88-vdW and RPBE are single points on those structures. optB88-vdW is close kin to rev-vdW-DF2, so their agreement shows little, and RPBE has no dispersion, so it binds large fragments too weakly. A star marks what is adsorbed. Each fragment is alone in its cell on a clean face, where a film that grows is crowded and rough. Energies are electronic, with no zero-point energy unless they say so. The slab is Al48Ni36, with its lowest 48 atoms held, in a cell of 1.00 nm² by 27.5 Å, with a dipole correction. Its k-mesh is 2×2 shifted for structures and 3×3 shifted for energies, which are extrapolated from a Gaussian smearing of 0.2 eV. Each energy had a search for lower electronic states. rev-vdW-DF2's also tested for a magnet, and the other methods have spin only where it found one. Free molecules and solids were relaxed in rev-vdW-DF2 too, in cells and meshes of their own, and each method has one cutoff for them and the slab. Atoms count as bonded within 1.22 times the sum of their covalent radii plus 0.1 Å, and hollows of different stacking aren't told apart. Wavenumbers are with the slab held still, so by the reduced mass the stretch of a bond to one of its atoms is too low, by up to about half where that atom is much the lighter.", "search": "The learned potential PET-MAD relaxed 112 starts, which were made by docking it at random sites. It then tried 64 changes to the lowest. Another learned potential relaxed 144 more starts. DFT relaxed 2 of the proposed structures.", "known_errors": ["Against 9 binding energies of H, O and small molecules on Ru, Rh and Ir, derived from measurements, the mean absolute error was 0.33 eV (29% of the mean size) in rev-vdW-DF2, 0.49 (43%) in r²SCAN+rVV10, 0.33 (29%) in optB88-vdW and 0.29 (25%) in RPBE. In rev-vdW-DF2, all of them were too strong. RPBE's error is mostly that of NH₃ and two alkanes, which it binds too weakly or not at all. In rev-vdW-DF2, 7 differences between them of over 0.2 eV (0.61 on average) were 25% off, and 100% had the right sign. So rev-vdW-DF2 missed our pass mark (0.2 eV and 25%, with differences under 50% off and 85% right in sign). Trends between faces are barely tested. No measured case had a halogen, a precursor or a large ligand, or was on Mo or a compound.", "A random 75 early fragments were searched again, about three times as hard and from another seed. In rev-vdW-DF2 that found a state over 0.1 eV lower (3% of a mean formation energy) in 6 of them, by at most 0.8 eV. The larger ones among them had had about 50 to 65 starts on PET-MAD, where later ones have 112."], "formation_energy_eV": {"reaction": "3 CH4(g) + NH3(g) → CH3CH(CH2)NH2* + 3.5 H2(g)", "rev-vdW-DF2": 0.3, "r²SCAN+rVV10": 0.42, "optB88-vdW": 0.23, "RPBE": 1.58, "range": "1.35 eV, 213% of their mean size (0.19 eV without RPBE)", "signs": "agree"}, "in_rev-vdW-DF2": {"bonded": "C to 1 Al; N to 1 Al", "bonds_to_the_slab_Å": {"C1–Al(s)": [2.03], "N10–Al(s)": [2.03]}, "own_bonds_Å": {"C1–C4": 1.52, "C4–C6": 1.53, "C4–N10": 1.51}, "bader_charge_e": -0.84, "bader_charges_e": {"C1": -0.62, "C4": 0.29, "C6": 0.02, "N10": -1.2}, "work_function_eV": {"clean": 4.22, "with_it": 3.47}, "largest_move_of_a_slab_atom_Å": 0.18, "poses_and_their_eV_above_it_on_the_structures_mesh": [["C to 1 Al; N to 1 Al", 0.0], ["C to 1 Al; N to 1 Al", 0.2]], "structure_Å": "C1 0.00 0.00 2.19; H2 -0.92 -0.40 2.65; H3 0.82 -0.65 2.55; C4 0.21 1.42 2.72; H5 -0.64 2.05 2.40; C6 0.35 1.50 4.24; H7 0.48 2.54 4.57; H8 -0.56 1.10 4.71; H9 1.21 0.91 4.58; N10 1.42 2.04 2.06; H11 1.57 2.99 2.45; H12 2.25 1.50 2.33; Al(s) -0.15 -0.22 0.18; Al(s) 1.45 2.18 0.04"}, "run_times": ["a search for a fragment's poses with the learned potential PET-MAD (96 atoms): 378 s on 16 vCPUs (Intel Xeon).", "relaxations with a learned potential, and not DFT (96 atoms): 11 s on one shared H100.", "rev-vdW-DF2 relaxation of a slab, 3 runs (84 to 96 atoms): 53 to 369 s each on 16 vCPUs (AMD EPYC, Intel Xeon).", "rev-vdW-DF2 single point on a slab, with a search for lower electronic states, 3 runs (84 to 96 atoms): 37 to 280 s each on 16 vCPUs (AMD EPYC, Intel Xeon).", "r²SCAN+rVV10 single point on a slab, with a search for lower electronic states, 2 runs (84 to 96 atoms): 130 to 314 s each on 16 vCPUs (AMD EPYC, Intel Xeon).", "optB88-vdW single point on a slab, with a search for lower electronic states, 2 runs (84 to 96 atoms): 73 to 85 s each on 16 vCPUs (AMD EPYC, Intel Xeon).", "RPBE single point on a slab, with a search for lower electronic states, 2 runs (84 to 96 atoms): 43 to 44 s each on 16 vCPUs (AMD EPYC, Intel Xeon).", "rev-vdW-DF2 force constants of an adsorbate by finite differences in the DFT code, 2 runs (96 atoms): 499 to 972 s each on 16 vCPUs (AMD EPYC)."]}